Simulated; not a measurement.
{"formula": "BaTiSe3", "space_group": "C2/m", "property": "band gap", "method": {"name": "HSE06, without phonons or spin–orbit coupling", "program": "dft", "known_error": "In our tests HSE06 closed several narrow gaps, of up to 0.3 eV, and an optical one of 0.75 eV. A zero can also be false where the real crystal has a lower symmetry."}, "notes": ["The calculation keeps the crystal's symmetry, so it could miss a gap that needs orbitals or charges to order, or atoms to pair."], "caution": "The crystal's structure or ground state is in some doubt; see the notes after the results.", "values": {"band_gap_eV": 0.0}, "measured": ["Measured on BaTiSe3 (P31c): band gap 0.2 eV (lowest absorption edge in polarised infrared transmission)."], "structure": {"cell": {"a": 12.193, "b": 7.019, "c": 6.088, "beta": 96.75}, "sites": [["Ba", "4i", 0.3375, 0, 0.2521], ["Ti", "2a", 0, 0, 0], ["Ti", "2c", 0, 0, 0.5], ["Se", "4i", 0.1684, 0, 0.789], ["Se", "8j", 0.0864, 0.2521, 0.2702]], "relaxed_in": "r²SCAN+rVV10", "starting_structure": "a calculated one from the Alexandria database"}, "ground_state": {"method": "r²SCAN+rVV10", "program": "dft", "energy_above_hull_meV_per_atom": 1, "band_gap_eV": 0.0, "magnetic_order": "none"}, "notes_on_the_results": {"notes": ["The bands touch, cross or nearly do, so any gap is under 0.05 eV.", "The band edges aren't followed once the gap has closed, so how far the bands overlap or have crossed is unknown.", "The remaining notes are on the crystal's structure and ground state.", "The ground state's bands, in r²SCAN+rVV10, touch or overlap only slightly, and that functional can close a real gap."]}, "run_times": {"this_property": ["HSE06 single point with band energies (10 atoms, 64 k-points, bands at 4 k-points): 44 s on 16 vCPUs (Intel Xeon).", "HSE06 single point (10 atoms, 64 k-points): 36 s on 16 vCPUs (Intel Xeon).", "Together these used 21 vCPU-minutes."]}}